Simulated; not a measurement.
{"formula": "Mg3CuAg4", "space_group": "I4/mmm", "property": "plasma frequency and Fermi velocity", "method": {"name": "r²SCAN", "program": "The DFT code and BoltzTraP2 26.3.1", "known_error": "In our tests on 28 metals, its plasma frequencies missed the measured ones by 13% in the median and were mostly too high, most of all in the magnets Fe and FeSn, at 1.7 and 2.6 times the measured."}, "notes": ["BoltzTraP2 interpolated the bands from 338 irreducible k-points. The sums over the Fermi surface are at 300 K, without spin–orbit coupling. The plasma frequency is Drude's, unscreened. All electrons are taken to have one mean free path λ, which isn't calculated. Correlations that make electrons heavier are left out."], "structure": {"cell": {"a": 4.593, "c": 12.858}, "sites": [["Mg", "2a", 0, 0, 0], ["Mg", "4e", 0, 0, 0.2557], ["Cu", "2b", 0, 0, 0.5], ["Ag", "8g", 0, 0.5, 0.1192]], "relaxed_in": "r²SCAN", "starting_structure": "a calculated one from the Alexandria database"}, "values": {"plasma_frequency_eV": 8.05, "rms_fermi_velocity_1e5_m_per_s": 12.2, "resistivity_times_mean_free_path_1e-16_ohm_m2": 9.55, "lowest_plasma_frequency_eV": 8.0, "highest_plasma_frequency_eV": 8.07, "resistivity_times_mean_free_path_along_best_axis_1e-16_ohm_m2": 9.4, "resistivity_times_mean_free_path_along_worst_axis_1e-16_ohm_m2": 9.86}, "ground_state": {"method": "r²SCAN", "program": "dft", "energy_above_hull_meV_per_atom": 48, "magnetic_order": "none"}, "notes_on_the_results": {"notes": ["The plasma frequency is 8.07 eV in the ab plane and 8.00 along c, with a root mean square of 8.05. On their own k-mesh, these sums have 0.28 states per eV and atom at the Fermi level.", "The resistivity times λ is 9.40 × 10⁻¹⁶ Ω m² in the ab plane and 9.86 along c, with a harmonic mean of 9.55."]}, "run_times": {"this_property": ["r²SCAN single point with band energies, 2 runs (8 atoms, 400 k-points): 17 s (bands at 65 k-points) and 25 s (bands at 153 k-points) on 4 vCPUs (AMD EPYC).", "r²SCAN single point with band energies, 3 runs (8 atoms, 400 k-points): from 11 s (bands at 338 k-points) to 13 s (bands at 320 k-points) on 16 vCPUs (AMD EPYC), summing to 36 s.", "BoltzTraP2, band interpolation and Boltzmann transport, 3 runs (8 atoms, 5 bands): from 10 s (65 irreducible k-points) to 11 s (338 irreducible k-points) on 4 vCPUs (Intel Xeon), summing to 32 s.", "Together these used 15 vCPU-minutes."]}}